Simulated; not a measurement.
{"formula": "CsMnI3", "space_group": "P6_3/mmc", "property": "relaxed structure and formation energy", "method": {"name": "r²SCAN+U+rVV10 (U = 1.7 eV on Mn)", "program": "our DFT code", "known_error": "On oxides and halides with a U in our tests, it missed measured formation enthalpies by 0.03 eV per atom and volumes by 2% on average. Its competing phases and elements may have used any of our builds. Put on one zero, their energies agreed within 0.13 meV per atom in nine of ten, but about one magnetic run in fifty ended in another state."}, "notes": ["A learned potential took the relaxation's first steps, and DFT finished it. No distortion of lower symmetry was looked for, except any that an order of spins or orbitals brings, so the crystal may be unstable against one.", "The values with spin–orbit coupling rest on a further run, with no atom moved and the spins started along c. All the others leave it out. In our tests on six compounds, our DFT code and VASP differed by 0.01 eV per atom on average in the coupling's effect on the formation energy.", "The hull is built from a list of measured and predicted phases of these elements, in the same method. Most of those were relaxed by a learned potential and then loosely by DFT, which in a few left the potential's cell as it was.", "The energies of the metals with a U, and of O₂, F₂ and Cl₂, each have a shift that is fitted to measured formation enthalpies.", "The formation energy is relative to bcc Cs, Mn's fitted energy and solid I₂.", "Its gap is called direct or indirect in the zone of the magnetic cell, which is twice as large as the crystal's primitive cell and folds its bands.", "In our tests on five chlorides and bromides, the gap in r²SCAN with a U was up to 1.5 eV too narrow.", "With spin–orbit coupling a gap in r²SCAN+U+rVV10 is usually too narrow, so it needn't be nearer the real one than the gap without.", "r²SCAN+U+rVV10 can choose the wrong magnetic order, or give one to a crystal that really has none."], "caution": "Some of these results are doubtful; see the notes after them.", "structure": {"cell": {"a": 8.157, "c": 6.883}, "sites": [["Cs", "2c", "1/3", "2/3", 0.25], ["Mn", "2a", 0, 0, 0], ["I", "6h", 0.8341, 0.6682, 0.25]], "relaxed_in": "r²SCAN+U+rVV10 (U = 1.7 eV on Mn)", "before_relaxation": {"source": "a measured one from the Crystallography Open Database", "space_group": "P6_3/mmc", "cell": {"a": 8.19, "c": 6.958}, "sites": [["Cs", "2c", "1/3", "2/3", 0.25], ["Mn", "2a", 0, 0, 0], ["I", "6h", 0.8347, 0.6694, 0.25]]}}, "values": {"formation_energy_eV_per_atom": -1.258, "energy_above_hull_meV_per_atom": 0, "band_gap_eV": 3.3, "gap_is_direct": false, "least_direct_gap_eV": 3.32, "density_g_per_cm3": 4.76, "volume_Å3_per_atom": 39.66, "magnetic_order": "antiferromagnetic", "kind_of_order_is_decided_in_this_method": true, "net_moment_μB_per_formula_unit": 0.0, "formation_energy_with_spin_orbit_eV_per_atom": -1.242, "band_gap_with_spin_orbit_eV": 3.12, "dimensions_of_bonding": 3, "is_polar": false, "nearest_neighbours_Å": {"Mn–I": 2.91, "Cs–I": 4.08}, "neighbours": {"Cs": "12 I (6 at 4.08 and 6 at 4.18 Å) [CsI₁₂ anticuboctahedron]", "Mn": "6 I at 2.91 Å [MnI₆ octahedron]", "I": "2 Mn at 2.91 Å (73° apart) and 4 Cs (2 at 4.08 and 2 at 4.18 Å)"}, "shortest_distances_of_other_pairs_Å": {"Mn–Mn": 3.44}, "lowest_mixture_of_other_formulas": [{"formula": "Cs2MnI4", "space_group": "P2_1/m", "share_of_atoms": 0.7, "formation_energy_eV_per_atom": -1.408, "structure_is_from": "Alexandria"}, {"formula": "MnI2", "space_group": "P-3m1", "share_of_atoms": 0.3, "formation_energy_eV_per_atom": -0.848, "structure_is_from": "the Materials Project"}], "energy_above_that_mixture_meV_per_atom": -18}, "measured": ["Measured at an unlisted temperature: a = 8.190 Å and c = 6.958 Å (Zandbergen, Journal of Solid State Chemistry 35, 367, 1980; COD 1528241). The relaxed volume is 1.9% smaller. In the measured cell, the relaxed fractional coordinates put every atom within 0.01 Å of its measured place.", "The measured magnetic order is antiferromagnetic, by neutron scattering, at low temperature (Ajiro et al., Journal of the Physical Society of Japan, 1990).", "The measured ordered moment of its Mn atoms is 3.7 μB, at a low temperature, by neutron scattering (quoted by Collins and Petrenko, arXiv:cond-mat/9706153, 1997).", "The measured Néel temperature is 11.4 K, the upper of two transitions (Harrison et al., Physical Review B, 1991).", "A real order can be non-collinear, or repeat over a longer distance than any of the few arrangements that are calculated.", "An ordered moment that is measured by neutrons includes the orbital part, and in an antiferromagnet is lowered by zero-point fluctuations of the spins, while a calculated one is the spin within a sphere.", "Measured: volume 40.42 Å³/atom (diffraction)."], "notes_on_the_results": {"notes": ["Through its 6 I, Mn shares faces with 2 Mn. That count leaves out Cs.", "Another structure of this formula, one built by analogy with a form of CsMnCl₃, in space group R-3m, lies 13 meV per atom above the crystal.", "The relaxed crystal is itself among the listed phases, one from the Materials Project, and the Materials Project or the COD lists a sample in its space group.", "Occupations of the d shells' natural orbitals, out of 1 for each spin, with U = 1.7 eV on Mn: Mn, majority 1.00 × 5 and minority 0.11 × 2, 0.03, 0.02 × 2.", "Its band edges weren't searched for again with spin–orbit coupling, so its gap with that may be too wide."]}, "run_times": {"relaxation_and_ground_state": ["Our DFT code, r²SCAN+U+rVV10 single point, 7 runs (spin-polarised): from 11 s (10 atoms, 3×3×3 k-mesh, light settings) to 33 s (20 atoms, 18 k-points, light settings) on 4 vCPUs (AMD EPYC), summing to 1.9 min.", "Our DFT code, r²SCAN+U+rVV10 single point, 3 runs (20 atoms, spin-polarised, light settings): from 9 s (24 k-points) to 20 s (32 k-points) on 16 vCPUs (AMD EPYC), summing to 40 s.", "Our DFT code, r²SCAN+U+rVV10 relaxation, 4 runs (spin-polarised): from 9 s (10 atoms, 150 k-points, 2 steps) to 45 s (20 atoms, 108 k-points, 4 steps) on 16 vCPUs (AMD EPYC), summing to 80 s.", "Our DFT code, r²SCAN+U+rVV10 single point with band energies, 4 runs (20 atoms, spin-polarised): from 21 s (8 k-points, bands at 11 k-points) to 74 s (108 k-points, bands at 73 k-points) on 16 vCPUs (AMD EPYC), summing to 2.8 min.", "Our DFT code, r²SCAN+U+rVV10+SOC single point with band energies (20 atoms, 8 k-points, bands at 11 k-points): 10 min on 16 vCPUs (Intel Xeon).", "Together these used 4.1 vCPU-hours."]}}